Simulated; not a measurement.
{"film": "amorphous In–Ga–Zn oxide (In:Ga:Zn = 5:1:3)", "defect": "an oxygen vacancy", "method": "Plane-wave PAW DFT in VASP 6.6.1, with the potentials In_d, Ga_d_GW, Zn, O and H, at 450 eV, in a periodic amorphous cell of about 72 metal atoms, made self-consistent at the one k-point (¼, ¼, ¼). Each run begins with a rough one in PBEsol, which in a charged cell gives a BRMIX warning, as it starts from neutral atoms. Every run is a single point at a structure that r²SCAN relaxed in our DFT code, in a cell that a learned potential had quenched. A defect's structure is a minimum from a search about one site. It needn't be the lowest there, nor its charge the stable one. The cell has one defect for about 100 O, and a uniform background cancels any charge. Its O are matched to the perfect film's by the least movement, which also names any vacant site, and a distance from the defect is from the nearest of that site and its H. r²SCAN and LAK are meta-GGAs, and HSE06 is a screened hybrid. A hyperfine coupling, as ESR or ENDOR sees it, is between the cell's one unpaired electron and a nucleus, with the atoms at rest, scalar relativity and no spin–orbit coupling. It has an isotropic (Fermi contact) part and a dipolar one, and its principal values include both. The core's polarisation is included for O, and left out for the metals. The nuclear g-factors are 5.586 for ¹H, −0.758 for ¹⁷O, 1.231 for ¹¹⁵In, 1.344 for ⁶⁹Ga and 0.350 for ⁶⁷Zn, from PySCF's table. An atom's spin is that within its own sphere, so the atoms' spins add up to less than one, and H's small sphere holds only about 37% of a neutral H atom's. The spread is the share of the atoms over which the spin lies, by the participation ratio of their spins' sizes. The pattern's standard deviation is that in field of all the ESR lines together, resolved splittings included, from the couplings of all the cell's In, Ga and H, taken as those isotopes, over all directions, at a g of 2 and in a much greater field. It isn't one line's width, and where one nucleus gives most of it, ESR may see separate lines. In, Ga and Zn count as bonded to O within 2.65, 2.35 and 2.5 Å, and to H within 2.45, 2.2 and 2.25, and H to O within 1.3.", "film's_making": "The film is modelled by 6 cubic, periodic and stoichiometric cells of 168 atoms, with no surface and no hydrogen of their own. A learned potential cooled each from a melt, at 10 K/ps from 1,900 to 700 K, at no pressure. 2 more of this film's cells were dropped for beginning to crystallise. r²SCAN relaxed the cells to zero pressure, though a cube keeps a shear stress of about 1 GPa, and aged them: it put a vacancy (neutral, and +2) or a proton at each O, or a hydride beside each metal atom, relaxed, undid that and relaxed again, and kept any form that was over 0.04 eV lower with no O–O or metal–metal bond. A wider search can still find lower ones. A sputtered or ALD film isn't made so, and its structure may differ.", "known_errors": "Such a form is almost never the stable one, and many sites have none. Of about 2,100, 99% lay over the mean of the two neighbouring charges in HSE06, and a neutral H atom by 1.7 to 3.2 eV. In eight small radicals in r²SCAN, each element's largest principal values were on average within 3% of those of PySCF with all electrons. In another, whose spin lies in a p orbital of O, r²SCAN's isotropic part there was 50% too large, and HSE06's 4%. At a Zn with spin in its d shell, the core's term that is left out can exceed the isotropic coupling. In six defects' cells in r²SCAN, four k-points moved the largest isotropic coupling by at most 3%, though in three the gap closed, so a larger cell, which wasn't tried, might not hold the electron so. LAK's and HSE06's values are at r²SCAN's structure, and would differ at their own. No second code has repeated a film.", "lab_check": "Against the largest principal values at ten nuclei, of interstitial Zn in ZnSe, H in CaF₂, muonium in MgO and the radicals ZnH, GaO and InO, HSE06's median miss was 5%, with eight within 30%, which passes our bars of 15% and three quarters. r²SCAN's was 5%, and LAK's 6%. But the only Ga and In among them, in GaO and InO, were 46 and 68% too small in HSE06, 30 and 44% in r²SCAN, and 10 and 12% in LAK. We found no measured coupling of a vacancy, or in a film.", "series": "Hyperfine couplings: oxygen vacancies in amorphous In–Ga–Zn oxide (In:Ga:Zn = 5:1:3)", "cell": {"name": "cell 6, site 122", "atoms_with_no_defect": "In40 Ga8 Zn24 O96", "side_Å": 12.89, "film's_density_g/cm³": 6.31}, "charge": "+1", "metals_about_the_vacant_site_in_the_perfect_film": "In2Zn2", "atoms_within_4_Å_of_the_defect_or_described_below,_by_their_numbers_in_this_cell,_xyz_in_Å": "the vacant site: 0.00 0.00 0.00; Zn 52: 1.21 -0.60 1.04; In 16: 0.73 1.01 -1.72; In 6: -1.30 -1.46 -0.97; O 128: -0.98 2.26 -0.98; O 77: -2.77 -0.06 0.00; O 159: -1.25 0.08 -2.48; Zn 53: -2.14 1.13 1.53; O 131: 1.59 0.95 2.19; O 76: -0.91 -2.72 0.64; O 126: 2.93 -0.69 0.10; O 116: 0.49 -2.53 -1.79; O 120: -1.47 -0.12 2.83; O 88: 2.35 2.13 -0.84; O 125: 1.13 -1.80 2.52; Zn 60: 3.08 1.27 0.84; Zn 62: -2.75 1.42 -1.56; In 23: -0.97 -2.11 2.70; O 151: 2.45 -0.04 -2.69; In 31: 2.65 -2.06 -1.46; O 102: -1.17 2.82 2.03; In 25: 0.95 2.93 2.45; Zn 66: -1.32 3.75 0.29; In 32: 5.05 -1.20 0.48", "about_this_form": ["This form is a minimum in r²SCAN, but not in HSE06. Relaxing it in HSE06 in our DFT code led to another structure, with a move of 0.6 Å. All values here, HSE06's included, are at r²SCAN's structure.", "In r²SCAN this form's highest filled level lies over the conduction edge or within 0.6 eV of it, so in a larger cell the band may take its electrons."], "electrons": "one more than O²⁻, OH⁻, H⁻ and H₂ need", "spin's_spread": {"r²SCAN": 0.091, "LAK": 0.083, "HSE06": 0.075}, "atom_with_the_most_spin_in_its_sphere": {"r²SCAN": "In 16", "LAK": "In 16", "HSE06": "In 16"}, "nuclei,_which_are_any_H_and_the_atoms_with_the_most_spin_or_contact_density": [{"nucleus": "¹¹⁵In of atom 16", "neighbours": "O at 2.15, 2.15, 2.23, 2.24 and 2.32 Å; nearest metal Ga at 2.98 Å", "from_the_defect_Å": 2.12, "in_the_perfect_film": "O at 2.11, 2.13, 2.15, 2.24, 2.26 and 2.51 Å; nearest metal Ga at 2.99 Å", "moved_from_there_Å": 0.12, "spin_in_s,_p_and_d": {"r²SCAN": "0.048 0.035 0.009", "LAK": "0.049 0.040 0.009", "HSE06": "0.057 0.038 0.010"}, "isotropic_coupling_MHz": {"r²SCAN": 1452, "LAK": 1370, "HSE06": 1602}, "principal_values_MHz": {"r²SCAN": [1406, 1412, 1538], "LAK": [1319, 1325, 1466], "HSE06": [1551, 1557, 1697]}}, {"nucleus": "⁶⁷Zn of atom 52", "neighbours": "O at 1.91, 1.96 and 1.97 Å; nearest metal Zn at 2.66 Å", "from_the_defect_Å": 1.71, "in_the_perfect_film": "O at 1.90, 1.90, 1.97 and 2.01 Å; nearest metal Zn at 2.63 Å", "moved_from_there_Å": 0.19, "spin_in_s,_p_and_d": {"r²SCAN": "0.039 0.040 0.003", "LAK": "0.041 0.042 0.003", "HSE06": "0.040 0.040 0.003"}, "isotropic_coupling_MHz": {"r²SCAN": 177, "LAK": 177, "HSE06": 175}, "principal_values_MHz": {"r²SCAN": [169, 170, 192], "LAK": [168, 169, 193], "HSE06": [167, 168, 190]}}, {"nucleus": "¹⁷O of atom 159", "neighbours_(and_how_many_O_each_metal_has)": "In at 2.15 Å (5 O), In at 2.18 Å (5 O), Zn at 2.21 Å (5 O), In at 2.32 Å (5 O), In at 2.58 Å (6 O)", "from_the_defect_Å": 2.78, "in_the_perfect_film": "In at 2.14 Å (5 O), Zn at 2.17 Å (5 O), In at 2.21 Å (6 O), In at 2.33 Å (6 O), In at 2.51 Å (6 O)", "moved_from_there_Å": 0.23, "spin_in_s,_p_and_d": {"r²SCAN": "0.005 0.050 0.000", "LAK": "0.005 0.052 0.000", "HSE06": "0.006 0.051 0.000"}, "isotropic_coupling_MHz": {"r²SCAN": -47.3, "LAK": -47.7, "HSE06": -52.3}, "principal_values_MHz": {"r²SCAN": [-37.4, -37.8, -66.8], "LAK": [-38.2, -38.5, -66.5], "HSE06": [-41.5, -42.2, -73.2]}}, {"nucleus": "¹⁷O of atom 126", "neighbours_(and_how_many_O_each_metal_has)": "Zn at 1.96 Å (3 O), In at 2.10 Å (6 O), Zn at 2.10 Å (5 O), In at 2.21 Å (5 O)", "from_the_defect_Å": 3.01, "in_the_perfect_film": "Zn at 1.97 Å (4 O), Zn at 2.10 Å (5 O), In at 2.10 Å (6 O), In at 2.15 Å (5 O)", "moved_from_there_Å": 0.06, "spin_in_s,_p_and_d": {"r²SCAN": "0.005 0.037 0.000", "LAK": "0.005 0.040 0.000", "HSE06": "0.005 0.035 0.000"}, "isotropic_coupling_MHz": {"r²SCAN": -40.5, "LAK": -42.0, "HSE06": -41.4}, "principal_values_MHz": {"r²SCAN": [-32.9, -33.2, -55.3], "LAK": [-34.5, -34.7, -56.8], "HSE06": [-34.1, -34.3, -55.9]}}, {"nucleus": "¹¹⁵In of atom 6", "neighbours": "O at 2.09, 2.13, 2.15, 2.24 and 2.25 Å; nearest metal Zn at 3.22 Å", "from_the_defect_Å": 2.18, "in_the_perfect_film": "O at 2.14, 2.14, 2.15, 2.21, 2.24 and 2.25 Å; nearest metal Zn at 3.17 Å", "moved_from_there_Å": 0.03, "spin_in_s,_p_and_d": {"r²SCAN": "0.007 0.009 0.008", "LAK": "0.005 0.009 0.008", "HSE06": "0.010 0.011 0.008"}, "isotropic_coupling_MHz": {"r²SCAN": 216, "LAK": 154, "HSE06": 258}, "principal_values_MHz": {"r²SCAN": [198, 200, 250], "LAK": [134, 136, 192], "HSE06": [238, 239, 297]}}, {"nucleus": "¹¹⁵In of atom 32", "neighbours": "O at 2.05, 2.06, 2.18, 2.18 and 2.21 Å; nearest metal In at 2.98 Å", "from_the_defect_Å": 5.21, "in_the_perfect_film": "O at 2.05, 2.07, 2.15, 2.16 and 2.21 Å; nearest metal In at 2.98 Å", "moved_from_there_Å": 0.05, "spin_in_s,_p_and_d": {"r²SCAN": "0.004 0.003 0.001", "LAK": "0.004 0.003 0.001", "HSE06": "0.004 0.003 0.001"}, "isotropic_coupling_MHz": {"r²SCAN": 118, "LAK": 101, "HSE06": 103}, "principal_values_MHz": {"r²SCAN": [114, 115, 125], "LAK": [97, 98, 109], "HSE06": [99, 99, 110]}}], "ESR_pattern's_standard_deviation_mT": {"whole": {"r²SCAN": 151.8, "LAK": 142.4, "HSE06": 167.3}, "without_the_nucleus_that_adds_most": {"r²SCAN": 28.6, "LAK": 21.5, "HSE06": 30.8}}, "run_times": ["r²SCAN single point with spin, and hyperfine couplings, in VASP (167 atoms): 2,123 s on 16 vCPUs (Intel Xeon).", "LAK single point with spin, and hyperfine couplings, in VASP (167 atoms): 2,828 s on 16 vCPUs (AMD EPYC).", "HSE06 single point with spin, and hyperfine couplings, in VASP (167 atoms): 3,354 s on 32 vCPUs (Intel Xeon)."]}